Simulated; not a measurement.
{"formula": "YbRh3C", "space_group": "Pm-3m", "property": "orbital make-up of the electronic states", "method": {"name": "r²SCAN, with Löwdin's projections of the states", "program": "our DFT code", "known_error": "In our tests on 61 crystals, our DFT code and VASP agreed within 0.05 eV on a centre and 1 point on a share nine times in ten, but another choice of orbitals often changes a share by 10 to 60% of itself, and typically moves a centre by 0.1 eV, or by 0.3 for an early metal's d and 0.7 for a metal's p."}, "notes": ["Our DFT code projects the states on free atoms' orbitals, made orthogonal by Löwdin's method, and our own script averages over energy, so counts and shares are approximate.", "A shell's centre is the mean energy of the middle 80% of its filled states, over all its element's atoms, and its marks are the means around their 10% and 90% points. Its count includes its share of the bonds, so a formally empty shell has one too.", "Energies are from the Fermi level, and states are counted down to −12 eV, or −17 for Yb 5d and C 2p. A shell may have gaps between its marks, so its centre is a mean and needn't be a level. Weight in a distant band can pull a mark far out, and the centre too.", "Densities of states are of both spins, and are converged to about 5%, except beside narrow peaks and in dips. Those at the Fermi level are averaged over about 0.1 eV, so beside a steep edge they take in its tail.", "The rest of the states lies in shells that aren't named, such as most elements' outer s, or in no orbital, as between the atoms. Most metals' empty p shells aren't projected on, so their neighbours' counts and shares take in part of that weight.", "The d shell of Yb is wide enough to take in part of the neighbours' states, so its weight in the filled states and at the Fermi level can be too high.", "These states are calculated without spin–orbit coupling, which would split Yb 4f.", "The remaining notes are on the crystal's structure and ground state.", "r²SCAN binds trivalent Yb too weakly, by about 0.6 eV for each Yb atom beyond its usual error, and divalent YbCl₂ by 0.4, in our tests against measurement. It also puts Yb's filled 4f levels too high, which narrows the gap of a compound of divalent Yb or closes it.", "r²SCAN can give a metal moments that are too large, or that the real one lacks, and can choose the wrong order."], "caution": "The crystal's structure or ground state is in some doubt; see the notes after the results.", "structure": {"cell": {"a": 4.132}, "sites": [["Yb", "1a", 0, 0, 0], ["Rh", "3c", 0, 0.5, 0.5], ["C", "1b", 0.5, 0.5, 0.5]], "relaxed_in": "r²SCAN", "starting_structure": "a calculated one from the Materials Project"}, "values": {"filled_shells": {"Yb 5d": {"electrons_per_atom": 2.0, "centre_eV": -3.11, "lower_mark_eV": -6.8, "upper_mark_eV": -1.1}, "Yb 4f": {"electrons_per_atom": 13.3, "centre_eV": -1.27, "lower_mark_eV": -2.0, "upper_mark_eV": -0.6}, "Rh 4d": {"electrons_per_atom": 8.1, "centre_eV": -2.67, "lower_mark_eV": -5.3, "upper_mark_eV": -0.8}, "C 2p": {"electrons_per_atom": 3.1, "centre_eV": -5.69, "lower_mark_eV": -7.3, "upper_mark_eV": -2.7}}, "states_at_the_fermi_level_per_eV_per_atom": 1.44, "mean_states_per_eV_per_atom_in_ranges_from_the_fermi_level": {"−1.5 to 0 eV": 2.26, "−0.3 to 0 eV": 0.93, "0 to 0.3 eV": 0.65, "0 to 1.5 eV": 0.51}, "shares_at_the_fermi_level_percent": {"Yb 4f": 60, "Rh 4d": 38, "Yb 5d": 1, "the rest": 1}, "states_at_the_fermi_level_per_eV_per_atom_of_its_element": {"Yb 5d": 0.054, "Yb 4f": 4.29, "Rh 4d": 0.91, "C 2p": 0.028}}, "ground_state": {"method": "r²SCAN", "program": "our DFT code", "energy_above_hull_meV_per_atom": 0, "magnetic_order": "antiferromagnetic", "kind_of_order_is_decided_in_this_method": false}, "notes_on_the_results": {"notes": ["Within 1.5 eV of the Fermi level the density of states, per eV and atom and averaged over about 0.1 eV, is highest (6.35) at −1.35 eV. It stays above half of that from −1.53 to −1.18 eV, which reaches beyond those 1.5 eV. Within 1.5 eV of the Fermi level it is lowest (0.092) at +0.30 eV.", "The remaining notes are on the crystal's structure and ground state.", "The magnetic order is undecided, since the states that were compared may fill their orbitals differently."]}, "run_times": {"this_property": ["Our DFT code, r²SCAN single point with density of states (10 atoms, 576 k-points, 1,936-point k-mesh for the density of states, spin-polarised): 2.0 min on 16 vCPUs (Intel Xeon)."]}}